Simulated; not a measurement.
{"formula": "SrSeO3", "space_group": "P2_1/c", "property": "point defect", "of": {"defect": "C on O's site", "site": ["O", "4e", 0.2296, 0.5087, 0.9479]}, "method": {"name": "r²SCAN+rVV10 supercell at one k-point, searched from several starting structures in PBEsol, corrected for its size, and set against HSE06's band edges", "program": "VASP 6.6.1, with our DFT code for the band edges and the permittivity, and pydefect 0.10.1 for the correction", "known_error": "Twenty-four acceptors' levels were 0.26 eV from measured ones on average, and mostly too deep; formation energies were 0.5 eV off for Schottky and Frenkel pairs, nearly all in halides, and a like calculation of neutral oxygen vacancies was 0.8 eV off."}, "notes": ["Charges from +4 to −2 were calculated, in a supercell of 80 atoms whose images lie 11.4 Å apart. There, at one mean-value k-point, away from Γ, VASP relaxed 24 defect structures with PBEsol, and then, with r²SCAN+rVV10, the best at each charge that the defect held. A relaxation stops, often at its first step in the second functional, once it is predicted to gain under 4 meV more in the first or 8 meV in the second, and that gain is counted. One that runs out of steps may have up to 50 meV left. The size correction (after Kumagai and Oba) uses a static permittivity of 9.1 to 16.7 by axis. Of three sites it is on the one that is lowest at a charge of −2, by 0.42 and 0.95 eV in PBEsol. Its other charges were started only there, and on another site its levels may differ.", "The remaining notes are on the crystal's structure and ground state.", "The gap in r²SCAN+rVV10 is typically 20 to 30% too narrow, by our tests."], "caution": "Some of these results are doubtful; see the notes after them.", "values": {"stable_charges": null, "transition_levels": null, "formation_energy_with_fermi_level_at_valence_band_top_eV": null, "formation_energy_with_fermi_level_in_mid_gap_eV": null}, "structure": {"cell": {"a": 5.706, "b": 6.486, "c": 8.132, "beta": 95.38}, "sites": [["Sr", "4e", 0.1454, 0.215, 0.1746], ["Se", "4e", 0.3424, 0.6927, 0.0823], ["O", "4e", 0.0966, 0.6584, 0.5973], ["O", "4e", 0.3539, -0.0628, 0.7657], ["O", "4e", 0.2296, 0.5087, 0.9479]], "relaxed_in": "r²SCAN+rVV10", "starting_structure": "a calculated one from the Alexandria database"}, "ground_state": {"method": "r²SCAN+rVV10", "program": "our DFT code", "energy_above_hull_meV_per_atom": 71, "magnetic_order": "none"}, "notes_on_the_results": {"notes": ["The band edges are HSE06's, by our DFT code, 5.9 eV apart. Aligned by the mean electrostatic potential, HSE06's valence-band top lies 0.63 eV below r²SCAN+rVV10's, and its conduction-band bottom 0.45 eV above r²SCAN+rVV10's, whose gap is 4.81 eV with the supercell's settings. Unless it is said below, a deep level stays put while those edges move, so its depth changes by that edge's shift.", "The defect's levels aren't settled, since at a charge of +3 the whole cell rearranged. Started from the same rearrangement, the perfect supercell gains nothing that matters in PBEsol, so the rearrangement is the defect's own, and reaches too far for this cell.", "The study goes on without counting those runs of the defect, so none of the numbers below is settled. As the Fermi level rises through the gap, the defect's charge goes from +4 to +3, then +2, then +1, then −1, then −2. (+4/+3) lies 0.50 eV above the valence-band top and 5.38 eV below the conduction-band bottom. (+3/+2) lies 0.91 eV above the valence-band top and 4.97 eV below the conduction-band bottom. (+2/+1) lies 1.88 eV above the valence-band top and 4.01 eV below the conduction-band bottom. (+1/−1) lies 2.92 eV above the valence-band top and 2.97 eV below the conduction-band bottom. It takes more than one electron at once, but there the charge 0 lies 0.05 eV higher, so near that a negative U isn't shown. (−1/−2) lies 3.38 eV above the valence-band top and 2.50 eV below the conduction-band bottom.", "At a charge of −2, it has 2 Se at 1.81 to 1.91 Å, where O had 1 Se at 1.70 Å, and lies 0.5 Å off the site, and one O atom has moved 0.7 Å off its site. At a charge of −1, with one unpaired electron and 74% of the atoms' spin on one C and one O, it has 1 O at 1.32 Å, where O had 1 Se at 1.70 Å (of which 1 Se is now 2.00 Å away), and lies 0.3 Å off the site, and one O atom has moved 1.4 Å towards the defect's site. At a charge of +1, with one unpaired electron and 48% of the atoms' spin on one Se, it has 1 O at 1.21 Å, where O had 1 Se at 1.70 Å (of which 1 Se is now 2.13 Å away), and lies 0.4 Å off the site, and one O atom has moved 1.3 Å towards the defect's site. At a charge of +2, it has 1 O at 1.21 Å, where O had 1 Se at 1.70 Å (of which 1 Se is now 2.21 Å away), and lies 0.7 Å off the site, and one O atom has moved 1.0 Å towards the defect's site. At a charge of +3, with one unpaired electron and 64% of the atoms' spin on one Se, one O and one C, it has 1 O at 1.18 Å, where O had 1 Se at 1.70 Å (of which 1 Se is now 2.36 Å away), and lies 0.6 Å off the site, and one O atom has moved 1.1 Å towards the defect's site.", "Formation energy, not settled: 7.58 eV with the Fermi level in mid-gap (1.38 eV at the valence-band top and 2.13 eV at the conduction-band bottom), under the conditions of growth that favour the defect most, with chemical potentials, counted from the elements at 0 K, of −2.36 eV for C and −1.81 eV for O, in equilibrium with elemental Se, solid SrSe from the Materials Project and solid SrCO₃ from the Materials Project.", "At a charge of 0 the defect can capture a hole from the valence-band top, which frees 2.97 eV. Its luminescence isn't settled, since its levels aren't, so these numbers are only for information. The atoms then move, by 10.5 amu^½ Å in mass-weighted distance, and give 1.47 eV to phonons, so the emission peaks at 1.49 eV. Of that relaxation, 0.40 eV is the correction for the cell's size, mostly for the ions' polarisation beyond it. The motion and its forces are only those within the cell. By the forces that set off that motion, the phonons' mean energy is 54 meV, and so the Huang–Rhys factor is 27. That makes the band 0.67 eV wide at half its height in the cold, and 0.75 eV at 300 K. The two states' parabolas cross 0.38 eV up, which is the classical barrier to capture without light. Any error in HSE06's gap passes into these energies. This capture is at the level (+1/0), 2.97 eV above the valence-band top and 2.92 eV below the conduction-band bottom. That isn't among the levels above, since the state at a charge of 0 misses being stable by 0.05 eV where it comes nearest. In that state, it has 1 O at 1.50 Å and 1 Se at 1.81 Å, where O had 1 Se at 1.70 Å, and lies 0.7 Å off the site, and one O atom has moved 0.7 Å towards the defect's site.", "At a charge of +3 at least one starting structure didn't settle, or rearranged the whole cell, and is left out.", "These further numbers aren't settled. Another state at a charge of +3 isn't counted, since the whole cell rearranged. If it is counted, then by r²SCAN+rVV10's own states, at +4, +3, +2, +1, 0, −1 and −2, (+3/+1) lies 2.25 eV above the valence-band top.", "No charge more positive than +4 was calculated, though it may reach one, so a level may be missing, and the formation energy too high. Only the nearest neighbours are listed, so longer bonds may be left out.", "The remaining notes are on the crystal's structure and ground state.", "The crystal's relaxation moved far from the starting structure.", "The crystal's strongest bonds, judged by their lengths, formed layers before its relaxation, and now form a three-dimensional network.", "The crystal lies 71 meV per atom above another structure of this formula, a measured one (COD 2213989) in space group P2_1/m."]}, "run_times": {"this_property": ["Our DFT code, r²SCAN single point (20 atoms, 36 k-points): 25 s on 4 vCPUs (Intel Xeon).", "Our DFT code, r²SCAN single point (20 atoms, 126 k-points): 17 s on 16 vCPUs (Intel Xeon).", "Our DFT code, r²SCAN single point with band energies (20 atoms, 36 k-points, bands at 94 k-points): 16 s on 16 vCPUs (Intel Xeon).", "Our DFT code, r²SCAN single point with band energies, 2 runs (20 atoms): 23 s (60 k-points, bands at 4 k-points) and 28 s (36 k-points, bands at 10 k-points) on 4 vCPUs (Intel Xeon).", "Our DFT code, HSE06 single point (20 atoms, 24 k-points): 51 s on 16 vCPUs (Intel Xeon).", "Our DFT code, r²SCAN DFPT Γ-point phonons, permittivity and Born charges with their ground state (20 atoms, 36 k-points, further k-points of its own for the field's response): 45 s on 16 vCPUs (Intel Xeon).", "pydefect, finite-size charge corrections, 40 runs: 2 to 3 s each on 4 vCPUs, summing to 85 s.", "Its runs, timed or not, include those on the perfect crystal, and any on an element, but not those behind its hull of competing phases."]}}